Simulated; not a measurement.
{"formula": "WMnCo", "space_group": "Imma", "property": "plasma frequency and Fermi velocity", "method": {"name": "r²SCAN", "program": "The DFT code and BoltzTraP2 26.3.1", "known_error": "In our tests on 28 metals, its plasma frequencies missed the measured ones by 13% in the median and were mostly too high, most of all in the magnets Fe and FeSn, at 1.7 and 2.6 times the measured."}, "notes": ["BoltzTraP2 interpolated the bands from 6315 irreducible k-points. The sums over the Fermi surface are at 300 K, without spin–orbit coupling. The plasma frequency is Drude's, unscreened. All electrons are taken to have one mean free path λ, which isn't calculated. Correlations that make electrons heavier are left out.", "These are the figures of the magnetic order that is given, and can change much with that order.", "The remaining notes are on the crystal's structure and ground state.", "r²SCAN puts the magnetic metals Cr, Fe and Co too low in energy beside many of their compounds, so one that has been made can seem unstable, most of all where that element is among its competing phases.", "r²SCAN can give a metal moments that are too large, or that the real one lacks, and can choose the wrong order."], "structure": {"cell": {"a": 4.673, "b": 4.79, "c": 6.683}, "sites": [["W", "4e", 0, 0.25, 0.6281], ["Mn", "4c", 0.25, 0.25, 0.25], ["Co", "4a", 0, 0, 0]], "relaxed_in": "r²SCAN", "starting_structure": "a calculated one from the Alexandria database"}, "values": {"plasma_frequency_eV": 3.44, "rms_fermi_velocity_1e5_m_per_s": 3.14, "resistivity_times_mean_free_path_1e-16_ohm_m2": 14.0, "lowest_plasma_frequency_eV": 3.36, "highest_plasma_frequency_eV": 3.49, "resistivity_times_mean_free_path_along_best_axis_1e-16_ohm_m2": 13.7, "resistivity_times_mean_free_path_along_worst_axis_1e-16_ohm_m2": 14.1}, "ground_state": {"method": "r²SCAN", "program": "dft", "energy_above_hull_meV_per_atom": 188, "magnetic_order": "antiferromagnetic"}, "notes_on_the_results": {"notes": ["The plasma frequency is 3.49 eV along b, 3.48 along c and 3.36 along a, with a root mean square of 3.44. On their own k-mesh, these sums have 0.57 states per eV and atom at the Fermi level.", "The resistivity times λ is 13.7 × 10⁻¹⁶ Ω m² along c, 14.1 along b and 14.1 along a, with a harmonic mean of 14.0.", "The remaining notes are on the crystal's structure and ground state.", "The crystal's relaxation began in space group Ima2 with 6 atoms in the primitive cell, and ended within 0.03 Å of the higher symmetry of space group Imma."]}, "run_times": {"this_property": ["r²SCAN single point with band energies, 15 runs (6 atoms, 1,152 k-points, spin-polarised): from 15 s (bands at 902 k-points) to 29 s (bands at 704 k-points) on 16 vCPUs, summing to 5.6 min.", "BoltzTraP2, band interpolation and Boltzmann transport, 3 runs (6 atoms, 10 bands): from 6 s (282 irreducible k-points) to 25 s (2,112 irreducible k-points) on 4 vCPUs (AMD EPYC), summing to 39 s.", "BoltzTraP2, band interpolation and Boltzmann transport (6 atoms, 10 bands, 6,315 irreducible k-points): 1.8 min on 32 vCPUs (Intel Xeon).", "Together these used 2.5 vCPU-hours."]}}